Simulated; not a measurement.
{"formula": "LaAuSb2", "space_group": "P4/nmm", "property": "phonon-limited electrical resistivity", "method": {"name": "Harmonic phonons and their coupling to the electrons by linear response in r²SCAN, without spin–orbit coupling, and then the Boltzmann equation, whose result our own script scales to the converged plasma energy", "program": "our DFT code", "known_error": "In our tests it gave 0.35 to 1.6 times the measured resistivities of 37 compounds, and typically 0.85 times."}, "notes": ["The mesh of phonons stands for a supercell 13 Å wide. The electrons' smearing of 0.4 eV, with which the phonons were calculated, can hide a weak charge-density wave. For the sums over the Fermi surface, the phonons and their coupling were interpolated onto a much denser mesh.", "The resistivity that is given without an axis is the inverse of the conductivity's mean over directions, the mean free path is a mean too, and the plasma energy a root mean square.", "Spin–orbit coupling is left out, which may matter with Au.", "In our tests on 20 superconductors, λ in r²SCAN was typically 1.5 times the value inferred from experiment.", "The remaining notes are on the crystal's structure and ground state.", "Only estimates put some other structures of this formula higher, so one may still be lower. They rest partly on a stored DFT result in VASP's r²SCAN+rVV10, shifted by a fit to the scale of our DFT code's r²SCAN+rVV10, and partly on a structure that a learned potential relaxed, and DFT didn't."], "caution": "Some of these results are doubtful; see the notes after them.", "values": {"resistivity_300K_microohm_cm": 36, "resistivity_by_axis_300K_microohm_cm": {"a": 25, "c": 250}, "resistivity_rise_300K_percent_per_K": 0.34, "resistivity_77K_microohm_cm": 7.7, "resistivity_of_8nm_wire_along_best_of_three_axes_300K_microohm_cm": 49, "current_weighted_mean_free_path_300K_nm": 7.8, "drude_lifetime_300K_fs": 6.7, "electronic_thermal_conductivity_by_wiedemann_franz_300K_W_per_m_K": 21, "plasma_energy_eV": 4.5, "plasma_energy_by_axis_eV": {"a": 5.5, "c": 1.3}, "root_mean_square_fermi_speed_1e6_m_per_s": 0.97, "states_of_both_spins_at_fermi_level_per_eV_per_atom": 0.22, "electron_phonon_coupling_lambda": 0.41, "transport_electron_phonon_coupling": 0.74, "phonon_energy_below_which_half_of_the_transport_coupling_lies_meV": 8.9, "phonon_energy_below_which_half_of_the_resistivity_at_77K_lies_meV": 8.7}, "structure": {"origin_choice": 2, "cell": {"a": 4.436, "c": 10.594}, "sites": [["La", "2c", 0.25, 0.25, 0.2545], ["Au", "2a", 0.75, 0.25, 0], ["Sb", "2b", 0.75, 0.25, 0.5], ["Sb", "2c", 0.25, 0.25, 0.8319]], "relaxed_in": "r²SCAN+rVV10", "starting_structure": "a measured one from the Crystallography Open Database"}, "ground_state": {"method": "r²SCAN+rVV10", "program": "our DFT code", "energy_above_hull_meV_per_atom": 30, "magnetic_order": "none"}, "notes_on_the_results": {"notes": ["The values aren't for the structure given, but for the one to which it relaxes again in r²SCAN without dispersion forces, where its volume is 1.7% larger.", "The density of states is averaged over much less than 0.1 eV, and a mean over that range differs from it.", "In μΩ cm, the resistivity is 1207 times the transport coupling, λ_tr, over the square of the plasma energy in eV, times 0.99 for how fully 300 K excites the phonons, and times 0.83 for the rest: the current favours the states that scatter least, and the bands change within kT of the Fermi level. The rise with temperature and the value at 77 K are by Ziman's formula, which at 77 K lay 10 to 80% above the full Boltzmann equation in our tests.", "The wire is a square one along a, the best of three directions at right angles, whose walls scatter every electron diffusely. Wires in other directions may differ: in our two tests on cubic metals, they gave up to 7% more in NiAl, and about twice as much in ReO₃.", "The mean free path isn't scaled to the converged plasma energy, and its convergence with the mesh for the Fermi surface wasn't checked. With an eighth of the points on the mesh for the Fermi surface, the resistivity comes out 2% lower, and the wire's differs by 1%. The density of states on the mesh for the Fermi surface is 4% below the converged one, so λ is probably about as much too low. The figure that is given for the states at the Fermi level is the converged one, and not the mesh's. The phonons' own mesh wasn't refined. At q = (0, 0, 0.5), q = (0.5, 0, 0.5) and q = (0.5, 0.5, 0.5) in the reciprocal axes of the cell that is given, where a distortion would double the primitive cell, the phonons are merely interpolated, so an instability there could be missed."]}, "run_times": {"this_property": ["Our DFT code, r²SCAN single point, 2 runs (8 atoms): 6 s (75 k-points) and 24 s (432 k-points) on 4 vCPUs (Intel Xeon).", "Our DFT code, r²SCAN relaxation (8 atoms, 196 k-points, 5 steps): 18 s on 4 vCPUs (Intel Xeon).", "Our DFT code, r²SCAN DFPT electron–phonon coupling with its ground state, Boltzmann resistivity and Eliashberg equations (8 atoms, 216 k-points, 8-point q-mesh, 4,096-point fine k- and q-mesh): 27 min on 60 vCPUs (Intel Xeon).", "Together these used 27 vCPU-hours."]}}